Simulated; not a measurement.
{"formula": "ZrO2", "space_group": "Pca2_1", "property": "point defect", "of": {"defect": "Ca on Zr's site"}, "method": {"name": "DD-RSH-CAM supercell at one k-point, with the atoms relaxed from where r²SCAN left them after a search in PBEsol, and corrected for its size, with r²SCAN's changes of energy in a larger supercell of 192 atoms", "program": "VASP 6.6.1, with our DFT code for the band gap and the permittivities, and pydefect 0.10.1 for the correction", "known_error": "This sort of defect wasn't checked systematically, but donors' levels deeper than 0.1 eV were 0.4 eV from measured ones on average, and anion vacancies' 0.2 eV; those tests had no larger supercell and no relaxation in the hybrid. This method failed a later check on impurities of many sorts, though it would have passed without the cases in Ge. It missed 6 of 24 measured levels, and we allowed at most a fifth. With each missed one put at a band edge, it was off by 19% of the gap on average, and a guess of mid-gap by 28%. That leaves out 82 more, which it hadn't settled or hadn't been run for. Of the 17 in hosts other than Ge it missed 3, and was off by 14%, against that guess's 25%."}, "notes": ["Charges from +2 to −2 were calculated, in a supercell of 96 atoms whose images lie 10.6 Å apart. There, at one mean-value k-point, away from Γ, VASP relaxed 52 defect structures with PBEsol, and then, with r²SCAN, the best at each charge that the defect held. A relaxation stops, often at its first step in the second functional, once it is predicted to gain under 4 meV more in the first or 8 meV in the second, and that gain is counted. One that runs out of steps may have up to 50 meV left. The size correction (after Kumagai and Oba) uses a static permittivity of 22 to 28 by axis.", "Each charge's spin was chosen at a k-point that splits degenerate levels, and in PBEsol unless another came close there, so a higher one may be the true one. This Ca has no valence electron left to give once the defect's charge is −2, so at 0 the further holes are on the host's atoms. Only the nearest neighbours are listed, so longer bonds may be left out.", "The remaining notes are on the crystal's structure and ground state.", "The gap in r²SCAN is typically 20 to 30% too narrow, by our tests."], "caution": "Some of these results are doubtful; see the notes after them.", "structure": {"cell": {"a": 5.287, "b": 5.073, "c": 5.098}, "sites": [["Zr", "4a", 0.0306, 0.2336, 0], ["O", "4a", 0.1342, 0.4323, 0.3582], ["O", "4a", 0.2294, 0.9637, 0.7512]], "relaxed_in": "r²SCAN", "starting_structure": "a calculated one from the Materials Project"}, "values": {"host_band_gap_eV": 6.44, "stable_charges": null, "transition_levels": [{"charges": "+2/0", "above_valence_band_eV": null, "below_conduction_band_eV": null}, {"charges": "0/-2", "above_valence_band_eV": 1.79, "below_conduction_band_eV": 4.65}]}, "ground_state": {"method": "r²SCAN", "program": "our DFT code", "energy_above_hull_meV_per_atom": 17, "magnetic_order": "none"}, "notes_on_the_results": {"notes": ["VASP then relaxed the perfect cell and six of the defect's structures in DD-RSH-CAM, on the same lattice. The perfect cell's atoms moved by up to 0.06 Å, which gained 0.17 eV, and the defect's structures were given the same moves beforehand. The valence-band top is the perfect cell's highest level, moved by r²SCAN's step from its k-point to the true top. The gap of 6.44 eV is DD-RSH-CAM's by our DFT code on r²SCAN's structure, plus the 0.04 eV by which relaxing widened it at the cell's k-point. DD-RSH-CAM's share of exact exchange falls from 100% at short range to 20% at long range, which is the inverse of the crystal's electronic permittivity, and is half way between at 0.3 Å. Where a band edge is made of d levels whose shell isn't full, DD-RSH-CAM's gap can be far too wide: by 1 to 3 eV in the monoxides from MnO to NiO (Liu et al., 2020, J. Phys.: Condens. Matter 32, 015502). In our tests it is 0.7 eV too wide in TiO₂, whose shell is empty, and in LiCoO₂, whose cobalt has no moment, it is 6.5 eV where HSE06 gives 4.2.", "The study in r²SCAN has these doubts. At a charge of +1, but for the move of the valence-band top to HSE06's, holes are bound hardly more deeply than in the perfect crystal, if at all, and may lie on the host. So that charge isn't counted. By this method a hole also traps itself in the perfect crystal, by 0.52 eV, so no more than the rest of its depth binds it to the defect. Whether a charge more positive than 0 is stable isn't known, since that turns on an energy that this method can't give. The hybrid started only from its structures, so a level beside a charge of +1 isn't settled here either.", "With r²SCAN, VASP also relaxed the states that are stable or nearly so in a larger supercell, of 192 atoms whose images lie 14.4 Å apart, and corrected them likewise. That changed their energies by +0.05 eV at +1, −0.04 eV at 0, 0.00 eV at −1 and −0.01 eV at −2. DD-RSH-CAM wasn't run in that cell, and its energies at those charges are given the same changes.", "As the Fermi level rises through the gap, the defect's charge seems to go from +2 to 0, then −2. (+2/0) isn't settled, and came out 1.06 eV above the valence-band top and 5.39 eV below the conduction-band bottom. It takes more than one electron at once (negative U), and there the charge +1 lies 0.38 eV higher. (0/−2) lies 1.79 eV above the valence-band top and 4.65 eV below the conduction-band bottom. It takes more than one electron at once, but there the charge −1 lies 0.08 eV higher, so near that a negative U isn't shown.", "Counting from the valence-band top, the study from r²SCAN's energies, in HSE06's gap of 5.5 eV, has (+1/0) at 0.10 eV; (0/−1) at 0.98 eV; (−1/−2) at 1.02 eV. That puts (+1/0) 5.40 eV, (0/−1) 4.51 eV and (−1/−2) 4.48 eV below HSE06's conduction-band bottom. That study's energy at a charge of −1 isn't plain r²SCAN's, whose self-interaction tends to spread a carrier. The trapped hole's energy is taken from its orbital, as calculated in the same structure without that carrier. Not all of that study's levels are settled.", "At a charge of −2, it has 7 O at 2.21 to 2.45 Å, where Zr had 7 O at 2.04 to 2.32 Å. At a charge of 0, it has 7 O at 2.13 to 2.39 Å, where Zr had 7 O at 2.04 to 2.32 Å, and one O atom has moved 1.0 Å off its site, and two O have formed a bond of 1.46 Å. At a charge of +2, with two unpaired electrons and 65% of the atoms' spin on two O, it has 7 O at 2.19 to 2.37 Å, where Zr had 7 O at 2.04 to 2.32 Å, and lies 0.3 Å off the site, and one O atom has moved 1.3 Å off its site, and two O have formed a bond of 1.32 Å.", "The defect's own relaxation in DD-RSH-CAM gained 0.94 eV at +2, 0.26 eV at +1, 0.08 eV at 0, 0.05 eV at −1 and 0.03 eV at −2. With self-interaction taken out, the study in r²SCAN traps a hole 1.02 eV from the valence-band top, at a charge of −1. Methods can differ by half an eV or more on such a carrier, even on one structure.", "The following capture's numbers are only for information, and aren't settled, since one of its two states isn't counted as stable. At a charge of 0 the defect can capture an electron from the conduction-band bottom, which frees 4.57 eV. The atoms then move, by 5.5 amu^½ Å in mass-weighted distance, and give 4.39 eV to phonons, so the emission peaks at 0.17 eV. Of that relaxation, 0.28 eV is the correction for the cell's size, mostly for the ions' polarisation beyond it. The motion and its forces are only those within the cell. By the forces that set off that motion, the phonons' mean energy is 41 meV, and so the Huang–Rhys factor is 107. That makes the band 1.00 eV wide at half its height in the cold, and 1.23 eV at 300 K. The two states' parabolas cross 0.00 eV up, which is the classical barrier to capture without light. Any error in DD-RSH-CAM's gap passes into these energies. This capture is at the level (0/−1), 1.88 eV above the valence-band top and 4.57 eV below the conduction-band bottom. That isn't among the levels above, since the state at a charge of −1 misses being stable by 0.08 eV where it comes nearest. In that state, with one unpaired electron and 77% of the atoms' spin on one O, it has 7 O at 2.24 to 2.44 Å, where Zr had 7 O at 2.04 to 2.32 Å.", "This defect has no settled list of stable charges in HSE06 or DD-RSH-CAM, so the functionals aren't compared on those, or on whether it has donor or acceptor levels. The one level that can be compared is (0/−2): HSE06 and DD-RSH-CAM put it 20% and 28% of the way up their gaps, and differ by 8% of the gap. Levels that aren't settled in HSE06 or DD-RSH-CAM are left out of this comparison, and the functionals may differ more on those. These results aren't independent: each hybrid starts from r²SCAN's structures and spins and tries no other charge, and r²SCAN takes HSE06's band edges.", "Across a series of dopants on Zr's site in this crystal, r²SCAN, HSE06 and DD-RSH-CAM agree on the trend of the levels that all three give as values. Among 12 dopants, 24 pairs of those levels have the same charges and lie at least 5% of the gap apart in some functional, and all three put 24 of these pairs in the same order. That leaves out any level that one of them doesn't settle, on which they may agree less. On whether a dopant can turn positive, negative, both or neither anywhere in the gap, they agree for 9 of the 10 whose stable charges all three give.", "The remaining notes are on the crystal's structure and ground state.", "The crystal lies 17 meV per atom above another structure of this formula, a measured one (COD 2300296) in space group P2_1/c."]}, "run_times": {"this_property": ["Our DFT code, r²SCAN DFPT permittivity and Born charges with their ground state (12 atoms, 72 k-points, further k-points of its own for the field's response): 13 s on 16 vCPUs (Intel Xeon).", "Our DFT code, RPA@r²SCAN dielectric matrix at one q-point with its ground state (12 atoms, 4 k-points, 1,227 empty bands, 150 eV screening cutoff): 19 s on 16 vCPUs (AMD EPYC).", "Our DFT code, DD-RSH-CAM single point (12 atoms, 36 k-points): 30 s on 16 vCPUs (Intel Xeon).", "Our DFT code, DD-RSH-CAM's screened stand-in single point with band energies (12 atoms, 36 k-points, bands at 8 k-points): 47 s on 16 vCPUs (Intel Xeon).", "Our DFT code, r²SCAN single point (12 atoms, 72 k-points): 4 s on 4 vCPUs (AMD EPYC).", "Our DFT code, HSE06 single point with band energies (12 atoms, 36 k-points, bands at 8 k-points): 55 s on 16 vCPUs (Intel Xeon).", "Our DFT code, r²SCAN single point with band energies (12 atoms, 128 k-points, bands at 4 k-points): 6 s on 4 vCPUs (AMD EPYC).", "Our DFT code, r²SCAN DFPT Γ-point phonons, permittivity and Born charges with their ground state (12 atoms, 72 k-points, further k-points of its own for the field's response): 13 s on 16 vCPUs (AMD EPYC).", "pydefect, finite-size charge corrections, 55 runs: 2 to 6 s each on 4 vCPUs, summing to 2.3 min.", "Its runs, timed or not, include those on the perfect crystal, and the semilocal search for the defect's structures."]}}